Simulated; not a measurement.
{"formula": "Sr2(CN2)Br2", "space_group": "C2/m", "property": "orbital make-up of the electronic states", "method": {"name": "r²SCAN, with Löwdin's projections of the states", "program": "our DFT code", "known_error": "In our tests on 61 crystals, our DFT code and VASP agreed within 0.05 eV on a centre and 1 point on a share nine times in ten, but another choice of orbitals often changes a share by 10 to 60% of itself, and typically moves a centre by 0.1 eV, or by 0.3 for an early metal's d and 0.7 for a metal's p."}, "notes": ["Our DFT code projects the states on free atoms' orbitals, made orthogonal by Löwdin's method, and our own script averages over energy, so counts and shares are approximate.", "A shell's centre is the mean energy of the middle 80% of its filled states, over all its element's atoms, and its marks are the means around their 10% and 90% points. Its count includes its share of the bonds, so a formally empty shell has one too.", "What a shell has below the lowest energy that is counted, as in the 2s bands of N, O and F, is left out, so its count can be short.", "Energies are from the valence-band top, and states are counted down to −12 eV. A shell may have gaps between its marks, so its centre is a mean and needn't be a level. Weight in a distant band can pull a mark far out, and the centre too.", "The shares of the highest filled and the lowest empty state are means over any states that are degenerate with them. Those within 0.3 eV can differ, since a flatter band nearby can outweigh that state.", "The empty d shell of Sr is projected on for the shares, and not for the counts.", "The d shell of Sr is wide enough to take in part of the neighbours' states, so its weight in the filled states can be too high.", "These states are calculated without spin–orbit coupling, which would split Br 4p.", "The remaining notes are on the crystal's structure and ground state.", "The gap in r²SCAN is typically 20 to 30% too narrow, by our tests."], "caution": "Some of these results are doubtful; see the notes after them.", "values": {"filled_shells": {"C 2p": {"electrons_per_atom": 1.9, "centre_eV": -4.26, "lower_mark_eV": -4.4, "upper_mark_eV": -3.8}, "N 2p": {"electrons_per_atom": 4.1, "centre_eV": -2.45, "lower_mark_eV": -4.9, "upper_mark_eV": -0.2}, "Br 4p": {"electrons_per_atom": 5.8, "centre_eV": -1.87, "lower_mark_eV": -2.6, "upper_mark_eV": -1.3}}, "shares_within_0.3_eV_of_the_valence_band_top_percent": {"N 2p": 86, "Sr 4d": 6, "Br 4p": 5, "the rest": 3}, "shares_within_0.3_eV_of_the_conduction_band_bottom_percent": {"Sr 4d": 9, "Br 4p": 1, "C 2p": 1, "the rest": 88}, "shares_of_the_highest_filled_state_percent": {"N 2p": 78, "Br 4p": 18, "Sr 4d": 2, "the rest": 3}, "shares_of_the_lowest_empty_state_percent": {"Sr 4d": 6, "the rest": 94}}, "structure": {"cell": {"a": 9.942, "b": 4.347, "c": 7.534, "beta": 97.22}, "sites": [["Sr", "4i", 0.3187, 0, 0.2138], ["C", "2a", 0, 0, 0], ["N", "4i", 0.114, 0, 0.9526], ["Br", "4i", 0.3706, 0, 0.6507]], "relaxed_in": "r²SCAN", "starting_structure": "a calculated one, made by putting other elements into a structure from the Materials Project or the Crystallography Open Database and relaxing it with the learned potential PET-OMat"}, "ground_state": {"method": "r²SCAN", "program": "our DFT code", "energy_above_hull_meV_per_atom": 0, "magnetic_order": "none"}, "notes_on_the_results": {"notes": ["The rest of the states lies in shells that aren't named, such as most elements' outer s, or in no orbital, as between the atoms. At the conduction-band bottom it is so large that the named shells are a poor description. Most metals' empty p shells aren't projected on, so their neighbours' counts and shares take in part of that weight."]}, "run_times": {"this_property": ["Our DFT code, r²SCAN single point with density of states, 2 runs (7 atoms, 196 k-points, 1,568-point k-mesh for the density of states): 34 s each on 16 vCPUs (Intel Xeon).", "Of these, the runs added for the analysis of the shells (methods run: r²SCAN) used 9.1 vCPU-minutes.", "Of these, the runs added for the analysis of the band edges (methods run: r²SCAN) used 9.1 vCPU-minutes.", "A calculation may also rest on runs that weren't added for it."]}}